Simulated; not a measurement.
{"property": "hyperfine couplings of a paramagnetic defect, as ESR and ENDOR would see them", "host": "hexagonal La₂O₃", "formula": "La2O3", "defect": "Hf on a site of La next to a vacancy of La", "symbol": "Hf_La–v_La", "charge": -3, "spin_S": "1/2", "method": "Every coupling is calculated by DFT, and not measured, in the plane-wave PAW program VASP 6.6.1 (a patched build), with the tensors as in Szász, Hornos, Marsman and Gali (Phys. Rev. B 88, 075202). Each is under its method's name: the screened hybrid HSE06; DD-PBE0, an unscreened hybrid with a share of 1/ε∞ = 0.225 of exact exchange (with ε∞ from r²SCAN in our DFT code); the meta-GGA r²SCAN; or the GGA PBEsol. With less exact exchange a trapped carrier tends to spread further. The cell has 120 sites, on r²SCAN's lattice from our DFT code, with the Γ point alone, a cutoff of 400 eV and the PAW files Hf_sv, La_GW and O. The starting structure and the spin came from an earlier search over sites, shapes and spins, in r²SCAN and HSE06 in our DFT code. HSE06 relaxed it at that spin, aiming at forces under 0.05 eV/Å. Each method was then made self-consistent at that one structure and spin, from HSE06's orbitals. The contact term includes VASP's perturbative term for the core's polarisation at O, which VASP finds with a GGA's potential in every method. It leaves out the frozen core's polarisation at Hf and La. No quadrupole coupling is given for Hf and La, as the field gradient there depends too much on the PAW file or on spin–orbit coupling. The calculation is scalar-relativistic, with no spin–orbit coupling, and so has no g shift and no orbital term. It has no vibrations either. Nuclear spins, moments and abundances are from EasySpin's table, after Stone (IAEA INDC(NDS)-0658 and 0650).", "lab_check": "For nuclei other than transition-metal guests' own, the method passed its check against 73 measured couplings of 45 centres: HSE06's median error in a coupling's size was 7%, with 65 within 30%. DD-PBE0's was 7%, r²SCAN's 10% and PBEsol's 19%. HSE06's median error in 16 measured quadrupole couplings' sizes was 8%, and 58 of 71 centres had the point group of their source's model. Signs weren't checked, and many of the measured values were read from abstracts or from others' tables. Another 8 measured centres have no finished calculation.", "known_error": "In tests in HSE06 on a few centres, the largest coupling of the atom with the most spin changed by up to 7% in a cell twice as large (5 centres, in SiC, AlN, Si₃N₄ and HfO₂), by up to 3% with a higher cutoff and finer grids (9 centres), and by under 1% when relaxed further (10). In the first two of those tests, weaker couplings changed by up to 11% and 6%. All of those were at the Γ point. For five more centres in smaller cells of InGaZnO₄, In₂O₃ and ZnO, three of them at a mean-value point, the higher cutoff and finer grids changed none by over 4%. In narrower gaps the spin reaches further, and the errors are larger: for Se⁺ in Si, in PBEsol, 512 sites on a mesh changed the nearest Si's coupling by about 20%, and a weaker one by over a factor of two. Each PAW file was tested on a few small radicals or free ions, against all-electron X2C in PySCF in the same functional, with the coupling's operator by our own code. Each isotope below has VASP's error in a for the worst test with s-like spin, and for the worst with pure p or d spin, whose a comes from polarisation alone, where there was such a test. Those errors are percentages of the all-electron HSE06 value, and a positive one lies on the side away from zero. With p or d spin, much of r²SCAN's and PBEsol's difference from HSE06 in a is this error in the core's treatment, so b and the atoms' spins compare the functionals more fairly. The field gradients weren't tested in that way. Quadrupole couplings of B, Zn, Ga, Ge and In may be somewhat off. Searching 61 defects again, with three times the random moves, found a lower state at 7 of their 183 stable charges (4%).", "definitions": "Couplings are for H = S·A·I, with the state's whole spin S, and include the sign of the isotope's magnetic moment. The isotropic part a is the contact term. The axial part b is half of the dipolar principal value of largest size, so an axial tensor has a + 2b along its axis and a − b across it. At g = 2, 28.0 MHz splits a line by 1 mT. Vzz is the electric field gradient's principal value of largest size, and η is |Vxx − Vyy|/|Vzz|. In the methods other than HSE06, b and Vzz are from the principal values whose axes lie nearest to HSE06's. An atom's spin is the net spin, in electrons, of all the space that is nearer to it than to any other atom, so a vacancy's is shared among its neighbours. The parts by angular momentum are those within its PAW sphere, which misses much of a diffuse orbital and can take in some of a neighbour's. Places are in Å from the defect's middle. They and the axes are in the Cartesian frame of the primitive cell below. A small v is a vacancy.", "notes": ["Its relaxation ended with a force of 0.07 eV/Å.", "In HSE06 23% of the net spin lies on the half of the cell's atoms that are furthest from the defect and from its main spins, so its couplings probably depend on the cell's size."], "structure_in_HSE06": {"in_words": "One Hf lies 0.38 Å from a 7-fold site of La, with 5 O at 1.99 to 2.13 Å. A 7-fold site of La is empty, 3.83 Å from the Hf. Of the host's other atoms, these have drawn together: O–La from 3.68 to 2.70 Å.", "atoms_as_element_x_y_z_spin": ["Hf 0.90 1.68 -0.17 0.01", "O 1.25 -0.23 -0.60 0.00", "O 2.65 2.67 -0.23 0.05", "O -0.22 1.18 1.48 0.00", "O -0.73 2.87 -0.60 0.00", "O 1.02 1.79 -2.29 0.00", "O -0.90 -4.05 -0.59 0.00", "O -3.04 -0.39 -0.51 0.00", "O 1.39 -2.88 1.75 0.00", "O -3.15 -2.91 1.86 0.00", "O 0.96 4.33 1.73 0.00", "O 3.21 0.43 1.82 0.00", "O -0.89 -1.61 -3.16 0.00", "O -0.90 -1.54 3.67 0.00", "La 1.14 -0.47 -2.97 0.00", "La -0.90 -3.84 3.08 0.00", "La -0.90 2.99 -3.05 0.00", "La -2.77 1.77 0.12 0.00", "La 3.08 2.87 -2.90 0.10", "La 1.14 -0.45 3.05 0.00", "La -3.01 -0.63 3.13 0.00", "La -0.94 -3.94 -2.90 0.00"]}, "spin_on_all_atoms_by_element": {"HSE06": {"Hf": 0.01, "La": 0.51, "O": 0.48}, "DD-PBE0": {"Hf": 0.01, "La": 0.51, "O": 0.48}, "r²SCAN": {"Hf": 0.01, "La": 0.53, "O": 0.45}, "PBEsol": {"Hf": 0.01, "La": 0.55, "O": 0.44}}, "isotopes": {"¹⁷⁷Hf": {"I": "7/2", "γ/2π_MHz/T": 1.728, "Q_barn": 3.37, "natural_abundance_percent": 18.6, "tests_on_radicals": {"with pure d spin": "none", "with s-like spin": {"all_electron_a_in_HSE06_MHz": 511, "VASP's_error_percent": {"HSE06": 10, "r²SCAN": 10, "PBEsol": 12}}, "VASP's_error_in_b_in_HSE06_percent": -7}}, "¹³⁹La": {"I": "7/2", "γ/2π_MHz/T": 6.061, "Q_barn": 0.2, "natural_abundance_percent": 99.91, "tests_on_radicals": {"with pure d spin": "none", "with s-like spin": {"all_electron_a_in_HSE06_MHz": 2920, "VASP's_error_percent": {"HSE06": -8, "r²SCAN": -11, "PBEsol": -17}}, "VASP's_error_in_b_in_HSE06_percent": -2}}, "¹⁷O": {"I": "5/2", "γ/2π_MHz/T": -5.774, "Q_barn": -0.0256, "natural_abundance_percent": 0.038, "tests_on_radicals": {"with s-like spin": {"all_electron_a_in_HSE06_MHz": -275, "VASP's_error_percent": {"HSE06": 3, "r²SCAN": 15, "PBEsol": 6}}, "with pure p spin": {"all_electron_a_in_HSE06_MHz": -58.8, "VASP's_error_percent": {"HSE06": 5, "r²SCAN": 69, "PBEsol": 19}}, "VASP's_error_in_b_in_HSE06_percent": 2}}}, "about_the_shells": "No symmetry was imposed on the runs. The approximate point group has those of the crystal's operations that keep the nearby atoms within 0.07 Å (0.2 Å in a flexible network, if its bonds match), and the main spins and their couplings within 15%, in HSE06 or on a mesh if one was run. Spins and tensors are averaged over it, since the supercell and its k-point often have less symmetry than the defect. Where they split like nuclei by more than that, the group found is too low. A shell is the nuclei of one element that lie about as far from the defect's middle and whose principal values match within about 5% of the largest, by symmetry or by chance. Its values are their mean, and its place, neighbours and axis are those of one of them. Only the defect's own atoms, those with the most spin and the most strongly coupled are given, and none that lies nearly as close to the defect's image in the next cell. The values are for one frozen structure, whose spin can be gathered on fewer atoms than ESR finds. A real centre that hops or tunnels between like distortions shows their average, and one on another of the host's sites may differ.", "approximate_point_group": "C1", "shells": [{"nucleus": "¹⁷⁷Hf", "count": 1, "role": "the defect's own", "place_Å": "0.90 1.68 -0.17", "from_the_nearest_atom_with_the_most_spin_Å": 4.05, "neighbours": "5 O at 1.99 to 2.13 Å", "spin_on_each_atom": {"HSE06": 0.011, "DD-PBE0": 0.011, "r²SCAN": 0.012, "PBEsol": 0.014}, "spin_in_its_sphere_in_HSE06": {"s": 0.001, "d": 0.009}, "isotropic_a_MHz": {"HSE06": 22.4, "DD-PBE0": 22.6, "r²SCAN": 20.8, "PBEsol": 24.8}, "axial_b_MHz": {"HSE06": 0.19, "DD-PBE0": 0.18, "r²SCAN": 0.19, "PBEsol": 0.16}, "principal_values_in_HSE06_MHz": [22.7, 22.3, 22.1], "axis_of_b_in_HSE06": "-0.61 0.77 -0.16"}, {"nucleus": "¹³⁹La", "count": 1, "place_Å": "3.08 2.87 -2.90", "from_the_nearest_atom_with_the_most_spin_Å": 3.75, "neighbours": "7 O at 2.32 to 2.90 Å", "spin_on_each_atom": {"HSE06": 0.104, "DD-PBE0": 0.103, "r²SCAN": 0.102, "PBEsol": 0.097}, "spin_in_its_sphere_in_HSE06": {"s": 0.001, "p": 0.004, "d": 0.045, "f": 0.009}, "isotropic_a_MHz": {"HSE06": 35.0, "DD-PBE0": 34.5, "r²SCAN": 36.6, "PBEsol": 40.3}, "axial_b_MHz": {"HSE06": 4.93, "DD-PBE0": 5.24, "r²SCAN": 4.76, "PBEsol": 5.59}, "principal_values_in_HSE06_MHz": [44.9, 32.7, 27.5], "axis_of_b_in_HSE06": "0.68 0.45 0.59"}, {"nucleus": "¹³⁹La", "count": 1, "role": "the one with the most spin in HSE06", "place_Å": "4.93 1.73 0.16", "neighbours": "7 O at 2.38 to 2.82 Å", "spin_on_each_atom": {"HSE06": 0.104, "DD-PBE0": 0.103, "r²SCAN": 0.104, "PBEsol": 0.099}, "spin_in_its_sphere_in_HSE06": {"s": 0.001, "p": 0.004, "d": 0.041, "f": 0.01}, "isotropic_a_MHz": {"HSE06": 9.92, "DD-PBE0": 9.49, "r²SCAN": 15.5, "PBEsol": 16.7}, "axial_b_MHz": {"HSE06": 7.15, "DD-PBE0": 7.41, "r²SCAN": 6.93, "PBEsol": 7.26}, "principal_values_in_HSE06_MHz": [24.2, 3.37, 2.15], "axis_of_b_in_HSE06": "-0.08 0.89 -0.46"}, {"nucleus": "¹³⁹La", "count": 1, "place_Å": "1.05 6.32 -2.95", "from_the_nearest_atom_with_the_most_spin_Å": 6.77, "neighbours": "7 O at 2.32 to 2.76 Å", "spin_on_each_atom": {"HSE06": 0.005, "DD-PBE0": 0.005, "r²SCAN": 0.007, "PBEsol": 0.008}, "spin_in_its_sphere_in_HSE06": {"d": 0.003, "f": 0.002}, "isotropic_a_MHz": {"HSE06": 21.8, "DD-PBE0": 22.0, "r²SCAN": 19.8, "PBEsol": 22.2}, "axial_b_MHz": {"HSE06": -0.37, "DD-PBE0": -0.38, "r²SCAN": -0.39, "PBEsol": -0.41}, "principal_values_in_HSE06_MHz": [22.4, 22.0, 21.1], "axis_of_b_in_HSE06": "-0.07 0.09 0.99"}, {"nucleus": "¹³⁹La", "count": 1, "place_Å": "5.00 -0.60 -2.92", "from_the_nearest_atom_with_the_most_spin_Å": 3.86, "neighbours": "7 O at 2.32 to 2.76 Å", "spin_on_each_atom": {"HSE06": 0.005, "DD-PBE0": 0.005, "r²SCAN": 0.007, "PBEsol": 0.008}, "spin_in_its_sphere_in_HSE06": {"d": 0.003, "f": 0.002}, "isotropic_a_MHz": {"HSE06": 21.2, "DD-PBE0": 21.4, "r²SCAN": 19.2, "PBEsol": 20.9}, "axial_b_MHz": {"HSE06": -0.39, "DD-PBE0": -0.39, "r²SCAN": -0.4, "PBEsol": -0.38}, "principal_values_in_HSE06_MHz": [21.9, 21.3, 20.5], "axis_of_b_in_HSE06": "0.05 -0.35 0.93"}, {"nucleus": "¹³⁹La", "count": 1, "place_Å": "3.01 5.10 0.16", "from_the_nearest_atom_with_the_most_spin_Å": 3.88, "neighbours": "7 O at 2.39 to 2.74 Å", "spin_on_each_atom": {"HSE06": 0.102, "DD-PBE0": 0.102, "r²SCAN": 0.102, "PBEsol": 0.097}, "spin_in_its_sphere_in_HSE06": {"s": 0.001, "p": 0.004, "d": 0.041, "f": 0.01}, "isotropic_a_MHz": {"HSE06": 5.05, "DD-PBE0": 4.68, "r²SCAN": 10.1, "PBEsol": 11.4}, "axial_b_MHz": {"HSE06": 7.51, "DD-PBE0": 7.76, "r²SCAN": 7.33, "PBEsol": 7.6}, "principal_values_in_HSE06_MHz": [20.1, -2.84, -2.08], "axis_of_b_in_HSE06": "0.72 -0.54 -0.43"}, {"nucleus": "¹³⁹La", "count": 1, "place_Å": "5.00 8.53 0.17", "from_the_nearest_atom_with_the_most_spin_Å": 6.8, "neighbours": "7 O at 2.33 to 2.75 Å", "spin_on_each_atom": {"HSE06": 0.004, "DD-PBE0": 0.004, "r²SCAN": 0.006, "PBEsol": 0.006}, "spin_in_its_sphere_in_HSE06": {"d": 0.002, "f": 0.001}, "isotropic_a_MHz": {"HSE06": 14.6, "DD-PBE0": 14.8, "r²SCAN": 13.8, "PBEsol": 15.0}, "axial_b_MHz": {"HSE06": -0.28, "DD-PBE0": -0.28, "r²SCAN": -0.32, "PBEsol": -0.29}, "principal_values_in_HSE06_MHz": [15.2, 14.6, 14.1]}, {"nucleus": "¹⁷O", "count": 1, "place_Å": "2.93 5.13 -2.29", "from_the_nearest_atom_with_the_most_spin_Å": 4.65, "neighbours": "4 La at 2.32 to 2.45 Å", "spin_on_each_atom": {"HSE06": 0.078, "DD-PBE0": 0.078, "r²SCAN": 0.072, "PBEsol": 0.065}, "spin_in_its_sphere_in_HSE06": {"p": 0.016}, "isotropic_a_MHz": {"HSE06": -2.29, "DD-PBE0": -2.15, "r²SCAN": -4.36, "PBEsol": -0.08}, "core's_part_of_a_in_HSE06_MHz": 2.85, "axial_b_MHz": {"HSE06": -4.07, "DD-PBE0": -4.07, "r²SCAN": -4.06, "PBEsol": -3.1}, "principal_values_in_HSE06_MHz": [-10.4, 1.86, 1.69], "axis_of_b_in_HSE06": "0.82 -0.45 0.35", "quadrupole_coupling_eQVzz/h_MHz": {"HSE06": 1.01, "DD-PBE0": 1.02, "r²SCAN": 0.95, "PBEsol": 0.87}, "η_in_HSE06": 0.74}], "agreement_between_methods": {"about": "Each is against HSE06. The overlap is 1 − Σ|s − s′|/Σ(|s| + |s′|) over all atoms, and is 1 where their spins are the same. The counts and the mean are over the shells above that have a principal value of 5 MHz or more in HSE06, and the mean is of the changes' sizes, in the principal value whose axis lies nearest to that of HSE06's largest. DD-PBE0 has nearly HSE06's share of exact exchange in this host, so their agreement is little test.", "DD-PBE0": {"overlap_of_the_atoms'_spins": 1.0, "shells_with_the_same_sign_of_a": "8 of 8", "same_strongest_shell": true, "mean_change_in_the_largest_principal_value_percent": 1}, "r²SCAN": {"overlap_of_the_atoms'_spins": 0.97, "shells_with_the_same_sign_of_a": "8 of 8", "same_strongest_shell": true, "mean_change_in_the_largest_principal_value_percent": 12}, "PBEsol": {"overlap_of_the_atoms'_spins": 0.92, "shells_with_the_same_sign_of_a": "8 of 8", "same_strongest_shell": true, "mean_change_in_the_largest_principal_value_percent": 17}}, "host_crystal": {"space_group": "P-3m1", "primitive_cell_Å": ["3.9352 0.0000 0.0000", "-1.9676 3.4080 0.0000", "0.0000 0.0000 6.1270"], "supercell_matrix": [[2, 4, 0], [2, -2, 0], [-1, -2, -2]], "nearest_image_Å": 13.6}, "run_times": ["a rough start in PBEsol or PBEsol+U, an HSE06 relaxation, and the couplings in HSE06 and then in the three other methods, in VASP (119 atoms): 26,966 s on 16 vCPUs (AMD EPYC)."]}